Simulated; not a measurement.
{"material": "amorphous SiO₂/largely crystalline HfO₂ with an oxide layer of Mg, at 10.9×10¹⁴ cations/cm²", "family": "thinner and thicker dipole layers between amorphous silica and largely crystalline hafnia", "design": {"dopant": "Mg", "codopant": null, "share": 50, "cations": 12}, "added_cations_1e14_per_cm2": {"Mg": 10.88}, "method": "Learned potentials made this structure. NEP89 quenched the two films, and PET-MAD relaxed them, and then, with every mass set to 25 u, melted the middle of the stack at 5000 K, held it at 3200 K for 4.5 ps, cooled it to 1400 K in 9 ps and then to 100 K, and relaxed it. r²SCAN at 500 eV (PAW, Γ point, dipole correction) then relaxed it for up to 12 steps, towards 0.12 eV/Å. Atoms tagged 0 stayed where the potentials put them, and those tagged 2 moved as one body. The undoped stacks' and crystalline oxides' values were calculated beforehand in the DFT code, with the same PAW files. A threshold shift is the vacuum step of a blank, which is the same stack with a layer of HfO₂, less this stack's. The blank's layer has as many cations as this one. What HSE06 adds to the blank is taken from a blank with eight. No cell was tested for whether bonds still join the silica to the hafnia.", "check_against_measurements": "At this dose the method failed its check. With La, Al and Y, mean shifts from the blank were 0.37 V off, where predicting no shift gives 0.29, though the three came out in the measured order. From the stack with no layer, which wasn't the check's zero, they were 0.20 V off. The measured values were interpolated or scaled from other doses, and the other elements and quantities are unchecked at this one. Measured with Mg alone, in other stacks: −0.2 V (Ritzenthaler et al., ICICDT 2015) and −0.5 V (Sato et al., VLSI Symposium 2008), both at unknown doses.", "limits": "There is no silicon channel, gate metal or fixed charge, and the layer was put at the interface by hand. The potentials have no explicit long-range electrostatics. PET-MAD's energies favour large dipoles more than r²SCAN's do, so it probably exaggerates differences between layers. The slab's free faces can set its gap. The melt's height is fixed by an assumed volume for each oxide, which the added thickness mostly repeats.", "note": "This is one small glass. Its step scatters from glass to glass by 0.6 to 1.2 V, depending on the layer, so only the mean of many is a prediction. A state's shares are as the DFT code divides it among the atoms, and another division would give other shares.", "zero_of_the_shifts": "The blank only adds HfO₂ to HfO₂, which should shift nothing, yet its vacuum step lies 0.41 ± 0.05 V from that of the stack with no layer, for an unknown cause. So the zero of these shifts is unsure by about that much, and those from the blank were mostly more negative than the measured ones.", "threshold_shift_of_all_cells_V": {"mean": -0.498, "standard_error": 0.091, "cells": 128, "mean_from_the_stack_with_no_layer": -0.088}, "r2SCAN": {"vacuum_step_hafnia_less_silica_eV": 1.5, "slab_gap_eV": 2.536, "highest_filled_state_shares": {"Si": 0.0, "O": 0.94, "Hf": 0.01, "Mg": 0.05}, "lowest_empty_state_shares": {"Si": 0.27, "O": 0.68, "Hf": 0.0, "Mg": 0.04}, "threshold_shift_V": -2.865, "largest_force_left_eV_per_angstrom": 0.108, "dopants": {"Mg": {"effective_coordination_number": 4.01, "oxygen_bond_angstrom": 1.992, "share_of_its_oxygens_on_Si": 0.41, "share_of_its_oxygens_on_Hf": 0.65}}, "Si_O_Si_bridges": 41, "oxygens_on_one_Si": 14, "O_O_bonds": 0}, "structure_from_the_learned_potentials": {"cell_angstrom": [10.5, 10.5, 29.0], "elements": "Si O O O O Si Si O O O Si O Si O O Si Si O Si Si O O O O O O O Si O O Si O O O O O O O Si O Si Si O O Si O Si O O O O Si O O O O Si O O O Si O O Si O O Si O O Si Si Si O O O O Hf O O Hf Hf O O O O O Hf O O O O O Hf O O O Hf O O O O O O Hf O O Hf Hf Hf O O O O O Hf O O Hf Hf Hf O O Hf O O Hf O O O O Hf Hf O O Hf O Hf O Hf Hf O Hf Hf O Mg Mg O Mg O O Mg Mg O Mg O Mg O Mg Mg O O O Mg Mg O O Mg O", "tags": "111110100100100011010101010011010011110010011010100100100001111001011011112111211211121112121122212211112122121221111112222221212122112222122222111111111111111111111111", "positions_angstrom": [[3.866, 3.054, 16.371], [2.773, 2.512, 12.574], [2.371, 8.293, 13.556], [9.03, 9.22, 14.612], [4.916, 1.049, 11.98], [1.683, 9.349, 6.011], [9.16, 6.748, 9.77], [3.358, 4.165, 8.606], [4.925, 0.256, 5.768], [5.156, 3.548, 12.806], [9.61, 0.079, 6.195], [5.833, 0.377, 8.235], [3.438, 1.433, 11.515], [0.012, 7.313, 8.887], [5.95, 8.423, 5.439], [5.747, 9.278, 8.505], [8.06, 1.984, 10.153], [2.498, 0.166, 11.675], [7.364, 8.308, 6.283], [6.022, 2.217, 12.358], [2.105, 6.207, 7.854], [0.994, 6.701, 12.112], [8.967, 1.576, 6.017], [6.257, 9.161, 14.733], [4.511, 8.769, 7.56], [5.433, 8.74, 10.02], [7.072, 8.589, 7.866], [4.584, 9.181, 5.966], [0.428, 4.124, 12.389], [2.706, 8.278, 10.779], [1.116, 0.447, 8.316], [6.707, 2.511, 10.904], [8.209, 4.13, 6.707], [3.106, 8.949, 5.288], [8.508, 4.187, 13.186], [2.927, 5.038, 12.697], [8.148, 0.365, 10.397], [3.014, 1.751, 16.878], [8.014, 2.541, 6.939], [8.266, 6.064, 8.608], [3.648, 3.73, 13.328], [0.682, 6.831, 7.482], [0.907, 7.991, 6.404], [8.539, 8.147, 10.197], [4.242, 7.697, 10.778], [1.533, 2.036, 8.301], [7.67, 8.336, 14.31], [8.243, 2.182, 8.511], [1.636, 5.038, 10.296], [2.145, 10.183, 7.323], [6.48, 2.259, 6.531], [0.89, 0.115, 11.506], [10.131, 0.107, 7.752], [10.202, 5.732, 6.826], [3.742, 4.412, 17.29], [7.892, 6.78, 6.114], [8.597, 5.654, 7.058], [3.987, 2.076, 7.341], [8.492, 9.428, 5.875], [9.317, 5.636, 10.931], [1.53, 5.217, 11.911], [3.95, 6.369, 9.837], [9.159, 3.018, 10.766], [5.31, 1.259, 6.972], [0.48, 10.253, 5.317], [3.456, 1.953, 9.985], [3.064, 2.584, 8.539], [0.74, 10.459, 9.824], [0.477, 9.118, 11.981], [2.675, 5.5, 9.174], [1.77, 8.112, 12.092], [9.325, 4.247, 11.821], [0.942, 9.712, 15.493], [10.234, 2.062, 15.075], [2.028, 9.373, 21.899], [1.031, 4.314, 17.262], [5.899, 0.563, 15.594], [7.622, 7.85, 19.396], [9.026, 9.373, 21.897], [5.637, 0.605, 19.288], [1.908, 1.123, 19.387], [3.778, 9.047, 23.711], [2.119, 9.672, 18.401], [0.031, 6.409, 15.021], [0.158, 0.235, 20.114], [2.023, 1.4, 21.697], [2.008, 4.356, 19.083], [0.696, 2.77, 19.326], [3.858, 5.219, 20.061], [5.527, 4.122, 21.897], [2.051, 6.556, 18.098], [9.028, 4.125, 21.9], [5.889, 6.915, 19.642], [5.523, 10.452, 17.42], [3.777, 1.354, 23.651], [0.276, 6.606, 23.662], [3.779, 10.486, 22.181], [6.852, 1.637, 13.579], [7.277, 6.605, 23.657], [2.028, 4.125, 21.896], [8.497, 3.846, 16.031], [7.373, 0.038, 20.064], [5.982, 2.45, 18.838], [9.602, 10.487, 16.174], [0.28, 3.795, 23.71], [5.927, 6.518, 17.675], [5.527, 7.901, 23.287], [0.276, 10.488, 22.182], [4.292, 8.262, 14.358], [7.276, 3.795, 23.712], [0.454, 1.002, 17.406], [0.276, 9.049, 23.71], [9.025, 1.401, 21.7], [3.168, 2.747, 19.489], [10.164, 2.91, 17.053], [7.588, 8.059, 12.767], [4.48, 6.48, 15.142], [9.174, 6.335, 19.582], [2.047, 7.998, 19.498], [9.026, 7.901, 23.288], [9.028, 6.652, 21.703], [3.778, 6.605, 23.659], [5.526, 2.65, 23.287], [5.525, 1.4, 21.701], [0.277, 1.355, 23.654], [2.558, 10.236, 16.446], [7.275, 9.046, 23.712], [8.864, 9.278, 17.472], [5.525, 6.648, 21.704], [0.352, 5.257, 20.076], [9.027, 2.65, 23.286], [2.026, 7.902, 23.291], [9.195, 6.22, 17.661], [7.232, 5.356, 20.086], [0.277, 5.24, 22.188], [5.528, 9.372, 21.895], [3.778, 5.239, 22.186], [7.278, 1.354, 23.658], [4.029, 6.549, 17.086], [7.278, 5.237, 22.185], [2.026, 6.652, 21.706], [2.027, 2.65, 23.283], [7.278, 10.488, 22.184], [3.777, 3.796, 23.711], [0.815, 2.416, 13.528], [4.912, 3.585, 19.888], [8.719, 2.628, 18.349], [9.046, 9.407, 19.472], [4.739, 7.709, 12.285], [5.409, 2.574, 16.075], [7.23, 9.095, 11.302], [0.473, 6.142, 16.846], [3.272, 3.5, 14.861], [7.79, 7.549, 17.206], [7.831, 1.096, 15.987], [9.371, 9.684, 9.462], [0.122, 1.26, 12.19], [8.793, 5.491, 14.954], [7.146, 2.956, 17.288], [3.785, 0.201, 20.085], [4.009, 10.406, 14.929], [0.013, 7.93, 19.649], [8.342, 2.564, 14.534], [9.485, 1.948, 19.911], [3.4, 8.364, 16.307], [4.109, 7.784, 19.187], [0.309, 8.191, 14.441], [7.667, 7.059, 15.289]]}, "structure_after_r2SCAN": {"cell_angstrom": [10.5, 10.5, 29.0], "elements": "Si O O O O Si Si O O O Si O Si O O Si Si O Si Si O O O O O O O Si O O Si O O O O O O O Si O Si Si O O Si O Si O O O O Si O O O O Si O O O Si O O Si O O Si O O Si Si Si O O O O Hf O O Hf Hf O O O O O Hf O O O O O Hf O O O Hf O O O O O O Hf O O Hf Hf Hf O O O O O Hf O O Hf Hf Hf O O Hf O O Hf O O O O Hf Hf O O Hf O Hf O Hf Hf O Hf Hf O Mg Mg O Mg O O Mg Mg O Mg O Mg O Mg Mg O O O Mg Mg O O Mg O", "tags": "111110100100100011010101010011010011110010011010100100100001111001011011112111211211121112121122212211112122121221111112222221212122112222122222111111111111111111111111", "positions_angstrom": [[3.999, 3.248, 16.317], [2.807, 2.614, 12.527], [2.43, 8.377, 13.473], [9.068, 9.465, 14.445], [4.968, 1.143, 11.956], [1.683, 9.349, 6.011], [9.138, 6.819, 9.746], [3.358, 4.165, 8.606], [4.925, 0.256, 5.768], [5.169, 3.668, 12.712], [9.61, 0.079, 6.195], [5.833, 0.377, 8.235], [3.478, 1.497, 11.521], [0.012, 7.313, 8.887], [5.95, 8.423, 5.439], [5.747, 9.278, 8.505], [8.063, 2.068, 10.158], [2.544, 0.226, 11.71], [7.364, 8.308, 6.283], [6.053, 2.348, 12.286], [2.105, 6.207, 7.854], [1.037, 6.792, 11.965], [8.967, 1.576, 6.017], [6.318, 9.375, 14.549], [4.511, 8.769, 7.56], [5.451, 8.759, 10.007], [7.072, 8.589, 7.866], [4.584, 9.181, 5.966], [0.41, 4.228, 12.373], [2.749, 8.378, 10.705], [1.116, 0.447, 8.316], [6.68, 2.631, 10.8], [8.209, 4.13, 6.707], [3.106, 8.949, 5.288], [8.464, 4.351, 13.123], [2.927, 5.134, 12.652], [8.144, 0.458, 10.441], [3.191, 1.941, 16.893], [8.014, 2.541, 6.939], [8.266, 6.064, 8.608], [3.68, 3.846, 13.283], [0.682, 6.831, 7.482], [0.907, 7.991, 6.404], [8.506, 8.228, 10.122], [4.254, 7.727, 10.758], [1.533, 2.036, 8.301], [7.734, 8.53, 14.204], [8.243, 2.182, 8.511], [1.629, 5.011, 10.271], [2.145, 10.183, 7.323], [6.48, 2.259, 6.531], [0.945, 0.183, 11.504], [10.131, 0.107, 7.752], [10.202, 5.732, 6.826], [3.89, 4.63, 17.189], [7.892, 6.78, 6.114], [8.597, 5.654, 7.058], [3.987, 2.076, 7.341], [8.492, 9.428, 5.875], [9.323, 5.747, 10.923], [1.528, 5.289, 11.874], [3.934, 6.384, 9.839], [9.151, 3.131, 10.736], [5.31, 1.259, 6.972], [0.48, 10.253, 5.317], [3.47, 1.942, 9.967], [3.064, 2.584, 8.539], [0.784, 10.466, 9.822], [0.511, 9.194, 11.971], [2.675, 5.5, 9.174], [1.82, 8.187, 12.028], [9.313, 4.364, 11.796], [1.022, 9.957, 15.252], [10.274, 2.251, 14.938], [2.215, 9.653, 21.726], [1.187, 4.557, 17.066], [5.979, 0.755, 15.5], [7.789, 8.116, 19.219], [9.213, 9.653, 21.725], [5.822, 0.859, 19.162], [2.129, 1.384, 19.238], [3.965, 9.327, 23.539], [2.263, 9.899, 18.283], [0.123, 6.63, 14.86], [0.349, 0.502, 19.934], [2.21, 1.68, 21.525], [2.174, 4.616, 18.917], [0.872, 3.006, 19.066], [4.047, 5.517, 19.878], [5.714, 4.401, 21.725], [2.194, 6.78, 17.985], [9.215, 4.405, 21.728], [6.05, 7.191, 19.488], [5.708, 10.625, 17.312], [3.963, 1.634, 23.479], [0.463, 6.886, 23.49], [3.965, 10.766, 22.008], [6.95, 1.806, 13.461], [7.464, 6.885, 23.484], [2.215, 4.404, 21.723], [8.637, 4.072, 15.933], [7.574, 0.314, 19.893], [6.12, 2.694, 18.668], [9.694, 10.739, 15.986], [0.466, 4.075, 23.538], [6.07, 6.736, 17.543], [5.714, 8.18, 23.115], [0.463, 10.768, 22.009], [4.339, 8.466, 14.307], [7.462, 4.075, 23.54], [0.652, 1.197, 17.161], [0.463, 9.328, 23.538], [9.212, 1.681, 21.528], [3.342, 3.039, 19.395], [10.335, 3.129, 16.92], [7.688, 8.106, 12.687], [4.582, 6.7, 15.07], [9.337, 6.575, 19.422], [2.196, 8.229, 19.408], [9.213, 8.181, 23.116], [9.215, 6.932, 21.531], [3.965, 6.884, 23.487], [5.713, 2.929, 23.114], [5.711, 1.68, 21.528], [0.463, 1.634, 23.481], [2.569, 10.474, 16.336], [7.462, 9.326, 23.539], [9.043, 9.527, 17.316], [5.712, 6.928, 21.531], [0.519, 5.507, 19.898], [9.214, 2.929, 23.114], [2.213, 8.182, 23.119], [9.361, 6.465, 17.5], [7.413, 5.627, 19.913], [0.464, 5.52, 22.016], [5.715, 9.651, 21.723], [3.965, 5.518, 22.014], [7.464, 1.634, 23.486], [4.151, 6.795, 17.023], [7.464, 5.517, 22.013], [2.212, 6.932, 21.534], [2.214, 2.93, 23.111], [7.465, 10.768, 22.012], [3.964, 4.076, 23.539], [0.868, 2.507, 13.435], [5.096, 3.872, 19.724], [8.89, 2.814, 18.195], [9.239, 9.662, 19.321], [4.782, 7.781, 12.241], [5.524, 2.78, 15.941], [7.203, 9.182, 11.292], [0.636, 6.383, 16.68], [3.33, 3.623, 14.814], [7.941, 7.819, 17.122], [7.903, 1.326, 15.864], [9.386, 9.784, 9.556], [0.164, 1.374, 12.078], [8.873, 5.734, 14.927], [7.307, 3.157, 17.159], [3.971, 0.456, 19.917], [4.064, 10.641, 14.837], [0.174, 8.184, 19.496], [8.379, 2.792, 14.459], [9.686, 2.176, 19.75], [3.444, 8.593, 16.192], [4.265, 8.044, 19.001], [0.332, 8.418, 14.3], [7.761, 7.309, 15.239]]}, "run_times": ["melt and quench of 2 cells with the learned potential PET-MAD, 64 runs (168 atoms): 2,048 to 5,435 s each on 4 vCPUs (AMD EPYC, Intel Xeon).", "r²SCAN relaxation, 128 runs (168 atoms): 111 to 1,016 s each on 16 vCPUs (AMD EPYC, Intel Xeon).", "HSE06 single point, 4 runs (168 atoms): 385 to 671 s each on 16 vCPUs (AMD EPYC, Intel Xeon)."]}